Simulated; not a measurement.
{"formula": "Cs3LiMn2Br9", "space_group": "P-3m1", "property": "magnetic ground state among collinear orders", "method": {"name": "r²SCAN+U+rVV10 (U = 1.7 eV on Mn)", "program": "dft", "known_error": "On oxides and halides with a U in our tests, it told rightly whether a magnet has a net moment or is an antiferromagnet in 158 of 184, missed measured ordered moments by 0.3 μB on average, and gave an order to 10 of 11 that really have none. Its competing phases and elements may have used any of our builds. Put on one zero, their energies agreed within 0.13 meV per atom in nine of ten, but about one magnetic run in fifty ended in another state."}, "notes": ["The moments are spins alone, and a site's is that within a sphere whose radius is about 0.4 of its atom's shortest bond.", "A label such as Br1 counts that element's sites, in the structure's order.", "The polarisation is averaged over about 0.1 eV."], "caution": "Some of these results are doubtful; see the notes after them.", "values": {"magnetic_order": "ferromagnetic", "kind_of_order_is_decided_in_this_method": true, "net_moment_μB_per_formula_unit": 9.0, "magnetisation_T": 0.23, "site_moments_μB": {"Mn": 4.33, "Br1": -0.04}, "spin_polarisation_at_fermi_level_percent": 100, "whole_band_gap_of_the_insulating_spin_eV": 3.68, "list_of_orders": [{"order": "parallel spins", "energy_meV_per_magnetic_atom": 0}, {"order": "spins opposed in none of the Mn–Mn pairs at 5.40 Å and all at 7.43 Å", "energy_meV_per_magnetic_atom": 7.6}, {"order": "spins opposed in 1/6 of the Mn–Mn pairs at 5.40 Å and 1/3 at 7.43 Å", "energy_meV_per_magnetic_atom": 32}, {"order": "spins opposed in 1/3 of the Mn–Mn pairs at 5.40 Å and 1/3 at 7.43 Å", "energy_meV_per_magnetic_atom": 64}, {"order": "spins opposed in all of the Mn–Mn pairs at 5.40 Å and none at 7.43 Å", "energy_meV_per_magnetic_atom": 146}]}, "structure": {"cell": {"a": 7.518, "c": 9.247}, "sites": [["Cs", "1a", 0, 0, 0], ["Cs", "2d", "1/3", "2/3", 0.339], ["Li", "1b", 0, 0, 0.5], ["Mn", "2d", "1/3", "2/3", 0.8262], ["Br", "3e", 0.5, 0, 0], ["Br", "6i", 0.1685, 0.8315, 0.6733]], "relaxed_in": "r²SCAN+U+rVV10 (U = 1.7 eV on Mn)", "starting_structure": "a calculated one from the Alexandria database"}, "ground_state": {"method": "r²SCAN+U+rVV10", "program": "dft", "energy_above_hull_meV_per_atom": 19}, "notes_on_the_results": {"notes": ["By their coarse meshes of k-points, the list's energies can be several meV off.", "The pairs that Br bridges at over 140° are Mn–Br–Mn at 5.40 Å (180°).", "This is the lowest state found from nine collinear starts. The list's distances and energies, per Mn, are from rougher runs with fewer k-points, on the structure relaxed from parallel spins. With the full k-points, and relaxed only where that promised a gain, the best other state lies 6.0 meV per Mn higher. The list leaves out further states, from +72 up.", "The Mn ions lie on a symmetry axis and, by a rough count from the net moment, may have their d level partly filled, and no run started from a Jahn–Teller distortion that alternates from ion to ion. So r²SCAN+U+rVV10 could have missed a gap that needs such a distortion, or an order of the orbitals or charges.", "The electrons with a U may settle in several states, and this is the lowest that a search found in this cell.", "The ground state's Fermi level lies about 0.3 eV below a gap of about 3.0 eV, with 1 hole between them for every 15 atoms. It is a half-metal, with its gap in the minority spin.", "The crystal comes out as a metal with its U, which suits insulators: a U favours moments, and an order of charges or orbitals that would open a gap can be missed."]}}